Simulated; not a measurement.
{"series": "Ions by the loss of CNMe from M(CO)(CNMe), in the gas", "what_changes": "the central atom, M", "about": "These values are gathered from the members' own records, and the series may have further members that aren't given here. A pair of members is compared in the methods that have both. The methods disagree on it if two put it in opposite orders, each by more than any stated margin, and it's otherwise too close to tell if one is within that margin. Signs are counted likewise. A percentage is null where the mean size is within the margin. Agreement between methods doesn't show that they're right.", "quantities": [{"quantity": "the threshold at 0 K of dissociative attachment, with the electron on what is lost, in eV", "methods_and_checks": ["A threshold is the least energy that an electron has to bring for the parts at rest, with no barrier or resonance calculated, and a negative one means that the step gives out energy. Single points in PySCF, in a triple-zeta basis with diffuse functions (quadruple zeta for CCSD(T)), on ωB97X-D3(BJ) structures, with a shared spin–orbit shift and, unless the value is vertical, zero-point energy. A member may never have been made. Each ion has the lowest form that any start reached. Other isomers weren't searched for, and may lie lower. Thresholds of attachment aren't checked against measurements."], "members": [{"member": "e⁻ + Mo(CO)(CNMe) → Mo(CO) + CNMe⁻ (as loosely held pieces)", "note": "CNMe⁻ has 1 stretched or broken N–C bond (3.40 Å). Without the long bond, its pieces are CN (Hirshfeld charge -0.92) and CH3 (Hirshfeld charge -0.08). So this value isn't comparable with an intact ion's. The quintet of Mo(CO)(CNMe) lies too close to its triplet to be sure of its spin.", "ωB97M-V": 1.79, "PBE0-D3(BJ)": 2.17, "r²SCAN-D4": 2.07, "B2GP-PLYP-D3(BJ)": 2.3, "CCSD(T)": 1.95}, {"member": "e⁻ + Ru(CO)(CNMe) → Ru(CO) + CNMe⁻ (as loosely held pieces)", "note": "CNMe⁻ has 1 stretched or broken N–C bond (3.40 Å). Without the long bond, its pieces are CN (Hirshfeld charge -0.92) and CH3 (Hirshfeld charge -0.08). So this value isn't comparable with an intact ion's. The methods disagree on the spin of Ru(CO)(CNMe): the triplet is lower in ωB97M-V, by up to 0.08 eV. The relaxed Ru(CO)(CNMe) is taken as the singlet in every method. ωB97M-V is 0.40 eV from CCSD(T) for this value, so the main value is unsure.", "ωB97M-V": 1.74, "PBE0-D3(BJ)": 2.16, "r²SCAN-D4": 2.16, "B2GP-PLYP-D3(BJ)": 2.34, "CCSD(T)": 2.14}, {"member": "e⁻ + Rh(CO)(CNMe) → Rh(CO) + CNMe⁻ (as loosely held pieces)", "note": "CNMe⁻ has 1 stretched or broken N–C bond (3.40 Å). Without the long bond, its pieces are CN (Hirshfeld charge -0.92) and CH3 (Hirshfeld charge -0.08). So this value isn't comparable with an intact ion's.", "ωB97M-V": 1.89, "PBE0-D3(BJ)": 2.19, "r²SCAN-D4": 2.07, "B2GP-PLYP-D3(BJ)": 2.09, "CCSD(T)": 2.01}, {"member": "e⁻ + Ir(CO)(CNMe) → Ir(CO) + CNMe⁻ (as loosely held pieces)", "note": "CNMe⁻ has 1 stretched or broken N–C bond (3.40 Å). Without the long bond, its pieces are CN (Hirshfeld charge -0.92) and CH3 (Hirshfeld charge -0.08). So this value isn't comparable with an intact ion's.", "ωB97M-V": 2.5, "PBE0-D3(BJ)": 2.78, "r²SCAN-D4": 2.61, "B2GP-PLYP-D3(BJ)": 2.61, "CCSD(T)": 2.44}, {"member": "e⁻ + Ni(CO)(CNMe) → Ni(CO) + CNMe⁻ (as loosely held pieces)", "note": "CNMe⁻ has 1 stretched or broken N–C bond (3.40 Å). Without the long bond, its pieces are CN (Hirshfeld charge -0.92) and CH3 (Hirshfeld charge -0.08). So this value isn't comparable with an intact ion's.", "ωB97M-V": 2.13, "PBE0-D3(BJ)": 2.44, "r²SCAN-D4": 2.45, "B2GP-PLYP-D3(BJ)": 2.45, "CCSD(T)": 2.31}], "agreement": {"margin": 0.05, "all methods": {"on_each_member's_sign": {"agree": 5, "disagree": 0}, "on_each_pair's_order": {"agree": 7, "disagree": 2, "too_close_to_tell": 1}}, "PBE0-D3(BJ) against ωB97M-V": {"on_each_member's_sign": {"agree": 5, "disagree": 0}, "on_each_pair's_order": {"agree": 7, "disagree": 0, "too_close_to_tell": 3}, "mean_difference": 0.338, "mean_absolute_difference_as_percent_of_the_mean_size": 16.8, "mean_absolute_difference_in_changes_between_members_as_percent_of_their_mean_size": 19.4}, "r²SCAN-D4 against ωB97M-V": {"on_each_member's_sign": {"agree": 5, "disagree": 0}, "on_each_pair's_order": {"agree": 7, "disagree": 1, "too_close_to_tell": 2}, "mean_difference": 0.262, "mean_absolute_difference_as_percent_of_the_mean_size": 13.0, "mean_absolute_difference_in_changes_between_members_as_percent_of_their_mean_size": 40.9}, "B2GP-PLYP-D3(BJ) against ωB97M-V": {"on_each_member's_sign": {"agree": 5, "disagree": 0}, "on_each_pair's_order": {"agree": 7, "disagree": 2, "too_close_to_tell": 1}, "mean_difference": 0.348, "mean_absolute_difference_as_percent_of_the_mean_size": 17.3, "mean_absolute_difference_in_changes_between_members_as_percent_of_their_mean_size": 69.4}, "CCSD(T) against ωB97M-V": {"on_each_member's_sign": {"agree": 5, "disagree": 0}, "on_each_pair's_order": {"agree": 8, "disagree": 1, "too_close_to_tell": 1}, "mean_difference": 0.16, "mean_absolute_difference_as_percent_of_the_mean_size": 9.2, "mean_absolute_difference_in_changes_between_members_as_percent_of_their_mean_size": 52.7}}}, {"quantity": "the threshold at 0 K of dissociative ionisation, in eV", "methods_and_checks": ["A threshold is the least energy that an electron has to bring for the parts at rest, with no barrier or resonance calculated, and a negative one means that the step gives out energy. Single points in PySCF, in a triple-zeta basis with diffuse functions (quadruple zeta for CCSD(T)), on ωB97X-D3(BJ) structures, with a shared spin–orbit shift and, unless the value is vertical, zero-point energy. A member may never have been made. Each ion has the lowest form that any start reached. Other isomers weren't searched for, and may lie lower. The check that follows covers only the members that are marked as within it. On 16 measured thresholds of dissociative ionisation (of halomethanes, three hydrides and three carbonyls), ωB97M-V is off by a mean of 0.25 eV (2.1%), which passes the limit of 3% that was set beforehand, as do its trends."], "members": [{"member": "e⁻ + Mo(CO)(CNMe) → Mo(CO)⁺ + CNMe + 2 e⁻", "note": "ωB97M-V is 0.39 eV from CCSD(T) for this value, so the main value is unsure. CCSD(T) is unsure, since its triples move it by 0.85 eV for this value. Its own record has more doubts.", "ωB97M-V": 7.69, "PBE0-D3(BJ)": 8.32, "r²SCAN-D4": 8.61, "B2GP-PLYP-D3(BJ)": 8.34, "CCSD(T)": 8.08}, {"member": "e⁻ + Ru(CO)(CNMe) → Ru(CO)⁺ + CNMe + 2 e⁻", "note": "The methods disagree on the spin of Ru(CO)(CNMe): the triplet is lower in ωB97M-V, by up to 0.08 eV. The relaxed Ru(CO)(CNMe) is taken as the singlet in every method. ωB97M-V is 0.61 eV from CCSD(T) for this value, so the main value is unsure. Its own record has more doubts.", "ωB97M-V": 8.9, "PBE0-D3(BJ)": 9.43, "r²SCAN-D4": 9.86, "B2GP-PLYP-D3(BJ)": 9.85, "CCSD(T)": 9.51}, {"member": "e⁻ + Rh(CO)(CNMe) → Rh(CO)⁺ + CNMe + 2 e⁻", "note": "ωB97M-V is 0.37 eV from CCSD(T) for this value, so the main value is unsure.", "ωB97M-V": 9.34, "PBE0-D3(BJ)": 9.67, "r²SCAN-D4": 9.92, "B2GP-PLYP-D3(BJ)": 9.89, "CCSD(T)": 9.71}, {"member": "e⁻ + Ir(CO)(CNMe) → Ir(CO)⁺ + CNMe + 2 e⁻", "ωB97M-V": 10.68, "PBE0-D3(BJ)": 11.04, "r²SCAN-D4": 11.24, "B2GP-PLYP-D3(BJ)": 11.2, "CCSD(T)": 10.96}, {"member": "e⁻ + Ni(CO)(CNMe) → Ni(CO)⁺ + CNMe + 2 e⁻", "note": "ωB97M-V is 0.94 eV from CCSD(T) for this value, so the main value is unsure. CCSD(T) is unsure, since its triples move it by 1.31 eV for this value.", "ωB97M-V": 9.01, "PBE0-D3(BJ)": 9.44, "r²SCAN-D4": 10.39, "B2GP-PLYP-D3(BJ)": 10.94, "CCSD(T)": 9.95}], "agreement": {"margin": 0.05, "all methods": {"on_each_member's_sign": {"agree": 5, "disagree": 0}, "on_each_pair's_order": {"agree": 7, "disagree": 1, "too_close_to_tell": 2}}, "PBE0-D3(BJ) against ωB97M-V": {"on_each_member's_sign": {"agree": 5, "disagree": 0}, "on_each_pair's_order": {"agree": 9, "disagree": 0, "too_close_to_tell": 1}, "mean_difference": 0.456, "mean_absolute_difference_as_percent_of_the_mean_size": 5.0, "mean_absolute_difference_in_changes_between_members_as_percent_of_their_mean_size": 12.0}, "r²SCAN-D4 against ωB97M-V": {"on_each_member's_sign": {"agree": 5, "disagree": 0}, "on_each_pair's_order": {"agree": 9, "disagree": 1}, "mean_difference": 0.88, "mean_absolute_difference_as_percent_of_the_mean_size": 9.6, "mean_absolute_difference_in_changes_between_members_as_percent_of_their_mean_size": 31.5}, "B2GP-PLYP-D3(BJ) against ωB97M-V": {"on_each_member's_sign": {"agree": 5, "disagree": 0}, "on_each_pair's_order": {"agree": 8, "disagree": 1, "too_close_to_tell": 1}, "mean_difference": 0.92, "mean_absolute_difference_as_percent_of_the_mean_size": 10.1, "mean_absolute_difference_in_changes_between_members_as_percent_of_their_mean_size": 50.2}, "CCSD(T) against ωB97M-V": {"on_each_member's_sign": {"agree": 5, "disagree": 0}, "on_each_pair's_order": {"agree": 9, "disagree": 1}, "mean_difference": 0.518, "mean_absolute_difference_as_percent_of_the_mean_size": 5.7, "mean_absolute_difference_in_changes_between_members_as_percent_of_their_mean_size": 24.3}}}, {"quantity": "the threshold at 0 K of dissociative attachment, with the electron on what remains, in eV", "methods_and_checks": ["A threshold is the least energy that an electron has to bring for the parts at rest, with no barrier or resonance calculated, and a negative one means that the step gives out energy. Single points in PySCF, in a triple-zeta basis with diffuse functions (quadruple zeta for CCSD(T)), on ωB97X-D3(BJ) structures, with a shared spin–orbit shift and, unless the value is vertical, zero-point energy. A member may never have been made. Each ion has the lowest form that any start reached. Other isomers weren't searched for, and may lie lower. Thresholds of attachment aren't checked against measurements."], "members": [{"member": "e⁻ + Mo(CO)(CNMe) → Mo(CO)⁻ + CNMe", "note": "The methods disagree on the spin of Mo(CO)⁻: the doublet is lower in B2GP-PLYP-D3(BJ), by up to 0.11 eV. The relaxed Mo(CO)⁻ is taken as the quartet in every method. The quintet of Mo(CO)(CNMe) lies too close to its triplet to be sure of its spin. Its own record has more doubts.", "ωB97M-V": 0.69, "PBE0-D3(BJ)": 1.11, "r²SCAN-D4": 1.22, "B2GP-PLYP-D3(BJ)": 1.35, "CCSD(T)": 0.76}, {"member": "e⁻ + Ru(CO)(CNMe) → Ru(CO)⁻ + CNMe", "note": "The methods disagree on the spin of Ru(CO)(CNMe): the triplet is lower in ωB97M-V, by up to 0.08 eV. The relaxed Ru(CO)(CNMe) is taken as the singlet in every method. In the reference determinant of CCSD(T), Ru(CO)⁻ is a mixture of spins (⟨S²⟩ is 1.14, against 0.75 for a pure doublet), which makes CCSD(T) and B2GP-PLYP-D3(BJ) less sure.", "ωB97M-V": 0.59, "PBE0-D3(BJ)": 0.82, "r²SCAN-D4": 0.86, "B2GP-PLYP-D3(BJ)": 1.09, "CCSD(T)": 0.65}, {"member": "e⁻ + Rh(CO)(CNMe) → Rh(CO)⁻ + CNMe", "note": "ωB97M-V is 0.42 eV from CCSD(T) for this value, so the main value is unsure.", "ωB97M-V": 0.81, "PBE0-D3(BJ)": 0.7, "r²SCAN-D4": 0.57, "B2GP-PLYP-D3(BJ)": 0.34, "CCSD(T)": 0.39}, {"member": "e⁻ + Ir(CO)(CNMe) → Ir(CO)⁻ + CNMe", "note": "ωB97M-V is 0.54 eV from CCSD(T) for this value, so the main value is unsure. The spin–orbit shift, which is only rough for a transition metal's ions, is 0.36 eV for this value.", "ωB97M-V": 1.38, "PBE0-D3(BJ)": 1.28, "r²SCAN-D4": 1.23, "B2GP-PLYP-D3(BJ)": 0.96, "CCSD(T)": 0.84}, {"member": "e⁻ + Ni(CO)(CNMe) → Ni(CO)⁻ + CNMe", "ωB97M-V": 1.52, "PBE0-D3(BJ)": 1.5, "r²SCAN-D4": 1.5, "B2GP-PLYP-D3(BJ)": 1.58, "CCSD(T)": 1.45}], "agreement": {"margin": 0.05, "all methods": {"on_each_member's_sign": {"agree": 5, "disagree": 0}, "on_each_pair's_order": {"agree": 6, "disagree": 4}}, "PBE0-D3(BJ) against ωB97M-V": {"on_each_member's_sign": {"agree": 5, "disagree": 0}, "on_each_pair's_order": {"agree": 8, "disagree": 2}, "mean_difference": 0.084, "mean_absolute_difference_as_percent_of_the_mean_size": 17.6, "mean_absolute_difference_in_changes_between_members_as_percent_of_their_mean_size": 54.5}, "r²SCAN-D4 against ωB97M-V": {"on_each_member's_sign": {"agree": 5, "disagree": 0}, "on_each_pair's_order": {"agree": 7, "disagree": 2, "too_close_to_tell": 1}, "mean_difference": 0.078, "mean_absolute_difference_as_percent_of_the_mean_size": 24.2, "mean_absolute_difference_in_changes_between_members_as_percent_of_their_mean_size": 76.9}, "B2GP-PLYP-D3(BJ) against ωB97M-V": {"on_each_member's_sign": {"agree": 5, "disagree": 0}, "on_each_pair's_order": {"agree": 6, "disagree": 4}, "mean_difference": 0.066, "mean_absolute_difference_as_percent_of_the_mean_size": 42.3, "mean_absolute_difference_in_changes_between_members_as_percent_of_their_mean_size": 124.7}, "CCSD(T) against ωB97M-V": {"on_each_member's_sign": {"agree": 5, "disagree": 0}, "on_each_pair's_order": {"agree": 8, "disagree": 2}, "mean_difference": -0.18, "mean_absolute_difference_as_percent_of_the_mean_size": 23.2, "mean_absolute_difference_in_changes_between_members_as_percent_of_their_mean_size": 66.7}}}]}